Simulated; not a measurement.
{"formula": "ScWN3", "space_group": "R3c", "property": "surface energy and band edges", "of": {"face": "(0 0 0 1)", "terminations": ["W, with 3 N at 0.81 Å beneath it as cut", "Sc, with 3 N at 0.78 Å beneath it as cut"]}, "method": {"name": "r²SCAN on a slab", "program": "dft"}, "notes": ["The cut breaks 12.3 Sc–N (2.27 Å) and 12.3 W–N (2.24 Å) bonds per nm², for the two new faces together.", "The slab's two sides differ, so its energy and stress are their means, and any pair of numbers is in the order of the terminations.", "The slab is bare and stoichiometric. A learned potential (PET-OMat) chose its cut.", "The values leave out spin–orbit coupling.", "The remaining notes are on the crystal's structure and ground state.", "The gap in r²SCAN is typically 20 to 30% too narrow, by our tests.", "With spin–orbit coupling a gap in r²SCAN is usually too narrow, so it needn't be nearer the real one than the gap without."], "caution": "Some of these results are doubtful; see the notes after them.", "structure": {"cell": {"a": 5.318, "c": 14.16}, "sites": [["Sc", "6a", 0, 0, 0], ["W", "6a", 0, 0, 0.2207], ["N", "18b", 0.0545, 0.3402, 0.2782]], "relaxed_in": "r²SCAN", "starting_structure": "a calculated one from the Alexandria database", "slab": {"atoms": 50, "thickness_A": 23.6, "surface_cell": {"a": 5.32, "b": 5.32, "gamma": 120.0}}}, "values": {"mean_surface_energy_J_per_m2": null, "ionisation_energy_eV": null, "electron_affinity_eV": null}, "ground_state": {"method": "r²SCAN", "program": "dft", "energy_above_hull_meV_per_atom": 49, "magnetic_order": "none"}, "notes_on_the_results": {"notes": ["As cut, the slab has an electric field inside, from a polar cut or from charge that passes between its sides, and it wasn't relaxed. Another termination of this face needn't have one. Such a field tilts a slab's levels, and makes its energy depend on its thickness. So its figures are unreliable, and none is given as a value."], "on_the_method": {"known_error": "None applies, since it gives no value."}}, "run_times": {"this_property": ["The learned potential PET-OMat, first guess at the structure, which DFT may not use (10 atoms): 11 s on 4 vCPUs (Intel Xeon).", "The learned potential PET-OMat, screening and relaxations of candidate slabs, 5 runs (at most 128 atoms): from 1.8 min (1 face) to 7.1 min (13 faces) on 16 vCPUs, summing to 16 min.", "r²SCAN relaxation in a fixed cell (40 atoms, 9 k-points, cell with vacuum, 8 steps): 58 s on 4 vCPUs (Intel Xeon 6975P-C).", "r²SCAN relaxation in a fixed cell (60 atoms, 9 k-points, cell with vacuum, 9 steps): 38 s on 16 vCPUs (AMD EPYC).", "r²SCAN single point, 8 runs: from 10 s (10 atoms, 96 k-points) to 41 s (40 atoms, 12 k-points, cell with vacuum) on 4 vCPUs, summing to 2.5 min.", "r²SCAN single point, 16 runs: from 11 s (50 atoms, 16 k-points, cell with vacuum) to 6.0 min (100 atoms, 49 k-points, cell with vacuum) on 16 vCPUs (AMD EPYC), summing to 23 min.", "r²SCAN single point with band energies (60 atoms, 12 k-points, bands at 29 k-points, cell with vacuum): 55 s on 16 vCPUs (AMD EPYC).", "r²SCAN single point with band energies, 2 runs (10 atoms, bands at 1 k-point): 6 s (108 k-points) and 6 s (4×4×4 k-mesh) on 4 vCPUs (AMD EPYC).", "HSE06 single point with band energies (10 atoms, 108 k-points, bands at 4 k-points): 30 s on 16 vCPUs (AMD EPYC).", "HSE06 single point (40 atoms, 6 k-points, cell with vacuum): 63 s on 16 vCPUs (AMD EPYC).", "Together these used 12 vCPU-hours.", "These runs were for 6 cuts of its faces together."]}}